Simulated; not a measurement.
{"formula": "TiTa2Al", "space_group": "P4/mmm", "property": "optical response and colour of a metal", "method": {"name": "r²SCAN", "program": "dft", "known_error": "In our tests on 21 metals, its reflectance near 633 nm missed the measured one by 4 percentage points in the median, but by 19 to 28 in copper, TiN and AuAl₂, and in an earlier test by 38 in VN."}, "notes": ["The spectrum is that of independent particles, without local fields or spin–orbit coupling. The free electrons' damping isn't calculated, but taken as 0.1 eV. The transitions between bands are smeared by 0.1 eV, and their lifetimes, which would smooth peaks and dips, are left out.", "A reflectance is a flat surface's at normal incidence, and the colour is that of its mirror reflection in daylight. They and ε are means over polarisations. The film is free-standing and has that mean ε, and the sunlight is AM1.5G. The sphere is far smaller than the wavelength, and a value for a range is a mean over photon energy. The dip is the lowest clear local minimum from 390 to 750 nm, and its place is only rough.", "The lowest plasmon is taken as the first energy at which ε₁ rises through zero with an ε₂ under 2, or under 5 if that zero is sharp. The strongest peak of energy loss can lie far higher. Over 8 eV ε₁ often grazes zero, so the plasmon can be many eV wide, and another zero could have counted. Its energy hasn't been tested against measurement."], "structure": {"cell": {"a": 3.923, "c": 4.439}, "sites": [["Ti", "1a", 0, 0, 0], ["Ta", "2e", 0, 0.5, 0.5], ["Al", "1c", 0.5, 0.5, 0]], "relaxed_in": "r²SCAN", "starting_structure": "a calculated one from the Alexandria database"}, "values": {"unscreened_plasma_energy_of_free_electrons_eV": 4.03, "least_unscreened_plasma_energy_over_polarisations_eV": 3.63, "polarisation_of_plasmon_and_onset": "across c", "lowest_plasmon_eV": 19.22, "interband_onset_eV": null, "reflectance_percent": {"450 nm": 53, "550 nm": 53, "633 nm": 61, "650 nm": 61}, "permittivity_at_633_nm": {"ε1": -2.8, "ε2": 29}, "dip_in_reflectance": {"wavelength_nm": 430, "reflectance_percent": 51}, "interband_ε2": {"0.5 eV": 49, "0.75 eV": 52, "1 eV": 45, "1.25 eV": 33, "1.5 eV": 31, "2 eV": 27, "3 eV": 20, "5 eV": 7.9}, "plasmonic_quality_−ε1/ε2_at_633_nm": 0.09, "colour_CIELAB": {"L*": 79, "a*": 5, "b*": 2, "C*": 5}, "sunlight_absorbed_by_an_opaque_piece_percent": 40, "daylight_through_a_10_nm_film_percent": 21, "width_of_hyperbolic_range_eV": 0.0, "absorption_of_a_small_sphere_in_water_um2_per_um3": {"400 to 700 nm": 12, "700 to 1350 nm": 4.0}, "mean_interband_ε2_from_800_to_2500_nm": 42}, "ground_state": {"method": "r²SCAN", "program": "dft", "energy_above_hull_meV_per_atom": 72, "magnetic_order": "none"}, "notes_on_the_results": {"notes": ["The free electrons' plasma energy is 4.03 eV (4.2 across c and 3.6 along c). The plasmon is given for light polarised across c, where the crystal conducts best. That polarisation's ε₁ first rises through zero at 0.57 eV, but with an ε₂ of 67 that is too damped to count as a plasmon. The lowest zero that is sharp, or has little loss, is the plasmon at 19.22 eV.", "Up to 8 eV, the mean ε₂ of the transitions between bands has a local peak of 10 at 5.4 eV. For light polarised across c, the ε₂ of the transitions between bands is already over 1 at 0.3 eV, the lowest energy that is looked at, so no onset is given. A clear window, in which it stays under 1 just above the plasmon, is looked for only where the plasmon lies under 5 eV.", "At 633 nm, depending on the polarisation, it reflects 60% across c and 63% along c, a contrast of 4 points by the unrounded values.", "The absorption of a small sphere of it in water has no strong, clear peak between 0.5 and 5 eV, but rises to 66 μm² per μm³ by 5 eV. The sphere's plasmon needs ε₁ near −3.5 and a small ε₂.", "From 6.96 eV to 7.88 eV, ε₁ is negative for one polarisation and positive for another, and that is the widest of several such stretches. But to count as hyperbolic it has to be larger in size than ε₂ in both, and no such range is 0.05 eV wide. Within that stretch it comes nearest at 7.52 eV, where ε is −0.77 + 5.5i across c and 0.91 + 6.5i along c."]}, "run_times": {"this_property": ["r²SCAN single point with independent-particle optics (4 atoms, 864 k-points, 58 bands, k·p interpolation between the k-points): 33 s on 4 vCPUs (AMD EPYC)."]}}